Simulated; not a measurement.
{"material": "amorphous SiO₂/largely crystalline HfO₂ with an oxide layer of Sn, at 3.6×10¹⁴ cations/cm²", "family": "thinner and thicker dipole layers between amorphous silica and largely crystalline hafnia", "design": {"dopant": "Sn", "codopant": null, "share": 50, "cations": 4}, "added_cations_1e14_per_cm2": {"Sn": 3.63}, "method": "Learned potentials made this structure. NEP89 quenched the two films, and PET-MAD relaxed them, and then, with every mass set to 25 u, melted the middle of the stack at 5000 K, held it at 3200 K for 4.5 ps, cooled it to 1400 K in 9 ps and then to 100 K, and relaxed it. r²SCAN at 500 eV (PAW, Γ point, dipole correction) then relaxed it for up to 12 steps, towards 0.12 eV/Å. Atoms tagged 0 stayed where the potentials put them, and those tagged 2 moved as one body. The undoped stacks' and crystalline oxides' values were calculated beforehand in the DFT code, with the same PAW files. A threshold shift is the vacuum step of a blank, which is the same stack with a layer of HfO₂, less this stack's. The blank's layer has as many cations as this one. What HSE06 adds to the blank is taken from a blank with eight. No cell was tested for whether bonds still join the silica to the hafnia.", "check_against_measurements": "At this dose the method failed its check. With La, Al and Y, mean shifts from the blank were 0.165 V off, where predicting no shift gives 0.166, though the three came out in the measured order. From the stack with no layer, which wasn't the check's zero, they were 0.05 V off. The measured values were interpolated or scaled from other doses, and the other elements and quantities are unchecked at this one. No measured shift was compared for Sn.", "limits": "There is no silicon channel, gate metal or fixed charge, and the layer was put at the interface by hand. The potentials have no explicit long-range electrostatics. PET-MAD's energies favour large dipoles more than r²SCAN's do, so it probably exaggerates differences between layers. The slab's free faces can set its gap. The melt's height is fixed by an assumed volume for each oxide, which the added thickness mostly repeats.", "note": "This is one small glass. Its step scatters from glass to glass by 0.6 to 1.2 V, depending on the layer, so only the mean of many is a prediction. A state's shares are as the DFT code divides it among the atoms, and another division would give other shares.", "zero_of_the_shifts": "The blank only adds HfO₂ to HfO₂, which should shift nothing, yet its vacuum step lies 0.21 ± 0.05 V from that of the stack with no layer, for an unknown cause. So the zero of these shifts is unsure by about that much, and those from the blank were mostly more negative than the measured ones. This layer's mean shift is negative from the blank and positive from the stack with no layer, so the calculation doesn't show which way it moves a threshold.", "threshold_shift_of_all_cells_V": {"mean": -0.082, "standard_error": 0.066, "cells": 118, "mean_from_the_stack_with_no_layer": 0.111}, "r2SCAN": {"vacuum_step_hafnia_less_silica_eV": -1.842, "slab_gap_eV": 2.868, "highest_filled_state_shares": {"O": 0.94, "Si": 0.0, "Hf": 0.05, "Sn": 0.01}, "lowest_empty_state_shares": {"O": 0.52, "Si": 0.02, "Hf": 0.04, "Sn": 0.42}, "threshold_shift_V": 0.454, "largest_force_left_eV_per_angstrom": 0.574, "dopants": {"Sn": {"effective_coordination_number": 4.89, "oxygen_bond_angstrom": 2.023, "share_of_its_oxygens_on_Si": 0.29, "share_of_its_oxygens_on_Hf": 0.76}}, "Si_O_Si_bridges": 43, "oxygens_on_one_Si": 10, "O_O_bonds": 0}, "structure_from_the_learned_potentials": {"cell_angstrom": [10.5, 10.5, 28.0], "elements": "O O Si O Si O O O O O Si Si O O O O O O O Si O O Si O O O O O Si O O O O Si O Si O Si O O Si O O O Si O O O Si O Si Si Si Si Si O O O O O O O O O Si Si Si Si O Si O Si O O O Hf O O O O O O O Hf Hf O O O O O Hf Hf O O O O O O Hf Hf O O Hf O Hf O O Hf Hf O Hf Hf O O Hf O Hf O O Hf O O O O O O Hf O Hf O O Hf O O O Hf O Hf Hf O O Hf Hf O O O O Sn O Sn Sn O O Sn O O", "tags": "111011001000011111000100110010101011101010011011010000000011000001111111212212121112222111212211112111111221122112221222212122221122111211222112111111111111", "positions_angstrom": [[1.565, 6.205, 14.692], [10.289, 4.571, 9.54], [1.247, 0.72, 9.292], [2.556, 7.418, 8.696], [0.984, 7.03, 15.983], [8.947, 8.509, 14.09], [2.048, 0.667, 7.869], [3.734, 3.728, 5.936], [1.266, 9.654, 9.795], [0.396, 8.59, 7.652], [4.088, 7.032, 8.346], [5.14, 9.681, 6.817], [4.251, 5.845, 7.258], [1.955, 6.772, 17.323], [6.085, 10.475, 12.698], [7.095, 3.956, 12.485], [0.306, 7.183, 9.968], [1.085, 5.266, 11.679], [7.866, 5.01, 7.547], [4.957, 4.532, 6.62], [5.914, 10.472, 8.018], [8.417, 10.348, 8.872], [1.022, 4.642, 8.51], [4.654, 8.32, 7.556], [4.906, 1.406, 10.839], [4.636, 8.317, 12.1], [7.579, 8.41, 7.847], [7.849, 2.363, 8.286], [6.938, 4.377, 14.055], [9.134, 9.117, 5.775], [6.884, 3.088, 15.092], [1.551, 3.405, 7.598], [7.115, 4.356, 9.907], [1.189, 8.236, 9.0], [6.402, 9.563, 10.338], [10.355, 5.77, 10.682], [0.384, 5.346, 19.068], [7.139, 3.821, 8.366], [3.594, 6.002, 11.656], [9.204, 5.132, 5.404], [2.571, 4.908, 11.058], [6.347, 9.361, 5.742], [3.873, 10.435, 6.144], [2.35, 4.939, 9.442], [5.203, 9.233, 13.358], [7.524, 7.031, 5.66], [6.34, 6.281, 11.682], [10.246, 1.441, 9.43], [2.306, 0.413, 6.286], [2.264, 1.616, 10.141], [7.704, 5.474, 5.998], [7.001, 9.549, 8.842], [0.225, 5.644, 5.791], [2.143, 3.384, 6.056], [7.676, 8.526, 6.222], [5.615, 3.677, 7.837], [6.231, 4.824, 5.592], [2.024, 1.841, 5.552], [4.942, 6.932, 9.694], [7.618, 1.371, 10.754], [0.423, 7.21, 5.335], [0.58, 5.734, 7.385], [1.295, 9.807, 5.62], [1.266, 4.502, 5.227], [0.193, 8.676, 6.06], [4.893, 6.925, 11.324], [7.383, 5.075, 11.324], [8.584, 1.346, 9.383], [8.886, 5.745, 11.352], [6.254, 0.509, 11.174], [2.885, 1.156, 12.575], [3.386, 1.895, 11.259], [9.286, 6.884, 20.939], [3.25, 3.513, 11.513], [7.536, 9.637, 22.712], [5.789, 8.348, 22.332], [3.851, 5.89, 19.17], [2.291, 4.364, 20.749], [5.577, 4.652, 17.705], [4.04, 1.954, 22.771], [7.476, 2.898, 18.55], [9.26, 3.664, 16.629], [5.386, 2.18, 17.02], [9.293, 3.106, 22.337], [0.538, 0.52, 21.238], [5.794, 4.356, 20.752], [0.542, 1.954, 22.766], [7.534, 0.355, 19.237], [9.38, 1.457, 17.75], [4.673, 8.171, 18.326], [9.287, 8.349, 22.331], [5.926, 6.549, 18.39], [4.034, 9.638, 22.706], [7.538, 7.197, 22.759], [3.067, 4.519, 16.512], [1.057, 8.575, 15.584], [3.457, 3.085, 18.803], [7.872, 5.705, 19.032], [7.538, 5.765, 21.232], [7.648, 7.297, 14.891], [6.651, 0.002, 16.806], [0.83, 0.557, 14.551], [5.481, 2.876, 18.918], [8.993, 1.074, 15.321], [9.394, 10.151, 18.679], [4.035, 7.199, 22.758], [4.038, 4.394, 22.704], [9.441, 3.646, 18.569], [0.112, 2.212, 16.01], [0.534, 9.64, 22.703], [4.037, 5.768, 21.232], [7.536, 1.773, 16.637], [4.394, 0.73, 19.108], [7.542, 1.952, 22.773], [4.039, 0.52, 21.244], [0.54, 4.395, 22.7], [2.271, 4.736, 18.445], [5.792, 9.607, 20.754], [2.289, 6.887, 20.934], [5.793, 3.103, 22.339], [2.291, 1.635, 20.95], [0.172, 8.266, 18.853], [5.788, 6.881, 20.942], [7.363, 8.245, 18.885], [2.286, 9.61, 20.748], [9.291, 4.36, 20.749], [2.291, 3.106, 22.335], [5.791, 1.631, 20.957], [2.798, 0.888, 14.484], [0.672, 3.317, 14.494], [9.289, 1.635, 20.953], [7.54, 0.518, 21.245], [0.658, 0.526, 19.21], [7.136, 6.902, 16.78], [9.132, 9.173, 16.957], [2.287, 8.351, 22.328], [0.919, 3.023, 18.102], [2.382, 1.302, 18.356], [0.537, 5.77, 21.227], [7.543, 4.393, 22.707], [9.282, 9.61, 20.752], [5.936, 9.762, 18.475], [2.257, 8.226, 18.724], [0.539, 7.199, 22.754], [5.498, 5.078, 14.511], [3.636, 2.939, 14.504], [2.51, 9.831, 17.82], [4.94, 3.797, 15.939], [4.056, 9.888, 14.309], [9.974, 9.727, 15.159], [8.994, 7.194, 18.054], [6.079, 8.218, 14.235], [2.151, 1.6, 16.41], [2.229, 4.39, 14.692], [9.949, 6.573, 16.388], [8.06, 5.506, 14.249]]}, "structure_after_r2SCAN": {"cell_angstrom": [10.5, 10.5, 28.0], "elements": "O O Si O Si O O O O O Si Si O O O O O O O Si O O Si O O O O O Si O O O O Si O Si O Si O O Si O O O Si O O O Si O Si Si Si Si Si O O O O O O O O O Si Si Si Si O Si O Si O O O Hf O O O O O O O Hf Hf O O O O O Hf Hf O O O O O O Hf Hf O O Hf O Hf O O Hf Hf O Hf Hf O O Hf O Hf O O Hf O O O O O O Hf O Hf O O Hf O O O Hf O Hf Hf O O Hf Hf O O O O Sn O Sn Sn O O Sn O O", "tags": "111011001000011111000100110010101011101010011011010000000011000001111111212212121112222111212211112111111221122112221222212122221122111211222112111111111111", "positions_angstrom": [[2.488, 5.936, 14.885], [10.28, 4.574, 9.532], [1.301, 0.709, 9.319], [2.556, 7.418, 8.696], [1.941, 6.754, 16.196], [9.501, 8.297, 14.464], [2.048, 0.667, 7.869], [3.734, 3.728, 5.936], [1.281, 9.644, 9.803], [0.396, 8.59, 7.652], [4.088, 7.032, 8.346], [5.14, 9.681, 6.817], [4.251, 5.845, 7.258], [3.057, 6.656, 17.449], [6.302, 10.468, 12.66], [7.59, 3.908, 12.532], [0.314, 7.196, 9.952], [1.04, 5.274, 11.672], [7.866, 5.01, 7.547], [4.957, 4.532, 6.62], [5.914, 10.472, 8.018], [8.419, 10.362, 8.842], [1.022, 4.642, 8.51], [4.654, 8.32, 7.556], [5.027, 1.474, 10.85], [4.825, 8.242, 12.126], [7.579, 8.41, 7.847], [7.849, 2.363, 8.286], [7.8, 4.266, 14.102], [9.134, 9.117, 5.775], [7.795, 2.968, 15.119], [1.551, 3.405, 7.598], [7.139, 4.286, 9.926], [1.189, 8.236, 9.0], [6.42, 9.581, 10.331], [10.355, 5.796, 10.651], [1.57, 5.295, 19.331], [7.139, 3.821, 8.366], [3.56, 5.999, 11.679], [9.204, 5.132, 5.404], [2.532, 4.887, 11.103], [6.347, 9.361, 5.742], [3.873, 10.435, 6.144], [2.34, 4.907, 9.477], [5.598, 9.111, 13.296], [7.524, 7.031, 5.66], [6.273, 6.045, 11.73], [10.301, 1.437, 9.427], [2.306, 0.413, 6.286], [2.356, 1.504, 10.243], [7.704, 5.474, 5.998], [7.001, 9.549, 8.842], [0.225, 5.644, 5.791], [2.143, 3.384, 6.056], [7.676, 8.526, 6.222], [5.615, 3.677, 7.837], [6.231, 4.824, 5.592], [2.024, 1.841, 5.552], [4.946, 6.901, 9.7], [7.717, 1.378, 10.746], [0.423, 7.21, 5.335], [0.58, 5.734, 7.385], [1.295, 9.807, 5.62], [1.266, 4.502, 5.227], [0.193, 8.676, 6.06], [4.913, 6.833, 11.328], [7.466, 5.017, 11.317], [8.636, 1.353, 9.354], [8.857, 5.895, 11.243], [6.355, 0.538, 11.15], [3.231, 1.113, 12.7], [3.496, 1.881, 11.327], [10.439, 6.729, 21.128], [3.231, 3.496, 11.586], [8.689, 9.482, 22.902], [6.942, 8.193, 22.522], [4.932, 5.743, 19.328], [3.443, 4.209, 20.939], [6.7, 4.466, 17.927], [5.193, 1.799, 22.961], [8.656, 2.72, 18.805], [10.103, 3.325, 16.712], [6.506, 2.054, 17.192], [10.445, 2.95, 22.526], [1.691, 0.365, 21.428], [6.947, 4.201, 20.942], [1.695, 1.799, 22.955], [8.691, 0.124, 19.431], [10.465, 1.043, 17.68], [5.668, 8.072, 18.645], [10.44, 8.194, 22.521], [6.936, 6.437, 18.504], [5.186, 9.483, 22.896], [8.69, 7.042, 22.949], [4.15, 4.366, 16.678], [1.734, 8.241, 15.699], [4.558, 2.9, 18.973], [9.105, 5.514, 19.024], [8.691, 5.61, 21.422], [8.04, 7.087, 14.858], [7.704, -0.158, 17.011], [1.711, 0.26, 15.077], [6.64, 2.734, 19.094], [9.84, 0.872, 15.312], [10.575, 10.014, 18.872], [5.188, 7.044, 22.948], [5.191, 4.239, 22.894], [10.413, 3.807, 18.612], [1.13, 2.004, 16.234], [1.686, 9.485, 22.893], [5.189, 5.612, 21.422], [8.599, 1.639, 16.687], [5.55, 0.549, 19.276], [8.695, 1.797, 22.963], [5.192, 0.365, 21.434], [1.693, 4.24, 22.89], [3.363, 4.551, 18.622], [6.945, 9.452, 20.944], [3.442, 6.732, 21.124], [6.945, 2.948, 22.529], [3.444, 1.48, 21.14], [1.333, 8.17, 19.085], [6.941, 6.726, 21.132], [8.399, 7.925, 19.06], [3.438, 9.455, 20.938], [10.443, 4.204, 20.939], [3.444, 2.951, 22.524], [6.944, 1.476, 21.147], [3.555, 0.842, 14.595], [1.898, 2.936, 14.645], [10.442, 1.48, 21.142], [8.692, 0.362, 21.435], [1.807, 0.474, 19.384], [7.592, 6.902, 16.749], [10.114, 8.889, 17.268], [3.44, 8.196, 22.518], [1.847, 3.05, 18.102], [3.554, 1.087, 18.51], [1.69, 5.614, 21.417], [8.696, 4.238, 22.897], [10.435, 9.455, 20.942], [7.07, 9.604, 18.675], [3.5, 8.019, 18.89], [1.691, 7.044, 22.944], [6.464, 5.059, 14.745], [4.73, 2.797, 14.621], [3.616, 9.644, 17.978], [5.994, 3.656, 16.129], [4.596, 9.721, 14.421], [10.692, 9.482, 15.386], [10.236, 7.109, 18.377], [6.636, 8.107, 13.979], [3.248, 1.492, 16.616], [3.317, 4.208, 14.844], [11.059, 6.096, 16.854], [8.924, 5.4, 14.232]]}, "run_times": ["melt and quench of 2 cells with the learned potential PET-MAD, 64 runs (156 atoms): 2,024 to 5,084 s each on 4 vCPUs (AMD EPYC, Intel Xeon).", "r²SCAN relaxation, 128 runs (156 atoms): 91 to 918 s each on 16 vCPUs (AMD EPYC, Intel Xeon).", "HSE06 single point, 4 runs (156 atoms): 401 to 711 s each on 16 vCPUs (AMD EPYC, Intel Xeon)."]}